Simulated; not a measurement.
{"formula": "Na2SmBiS4", "space_group": "P2/m", "property": "effective masses", "method": {"name": "r²SCAN without spin–orbit coupling or phonons, as the bare bands' conductivity masses, averaged over each edge's carriers at 300 K", "program": "Our DFT code and BoltzTraP2 26.3.1", "known_error": "Without spin–orbit coupling, masses in compounds of Tl, Pb, Bi, Po or At can be far off, and in our tests on two lead chalcogenides were about four times the measured ones or more."}, "notes": ["A carrier's mass is the harmonic mean over directions.", "The distance to the next band is the least at one k-point, among the states within 0.1 eV of the edge.", "Spin–orbit coupling on its heavy atoms can change the masses markedly.", "Real 4f levels, which are left out, can lie within the gap, and then take the place of a band edge.", "Coordinates of k are in the reciprocal axes of the conventional cell.", "The remaining notes are on the crystal's structure and ground state.", "Sm is calculated as trivalent, with its 4f electrons held in the core, so their moment and levels are left out. Its PAW file is pslibrary's, regenerated with an added f projector that was set by agreement with VASP.", "Sm's empty 4f level may really lie below the conduction band, and narrow the gap.", "Without spin–orbit coupling, the gap in r²SCAN of a compound of Pb, Bi or Po can be far wider than the real one, as it is in PbTe and Bi₂Te₃.", "With spin–orbit coupling a gap in r²SCAN is usually too narrow, so it needn't be nearer the real one than the gap without.", "The ground state's values with spin–orbit coupling are our DFT code's without it, plus the changes that VASP finds in r²SCAN, since our DFT code can't add it with our PAW files that hold 4f electrons in the core."], "caution": "The crystal's structure or ground state is in some doubt; see the notes after the results.", "structure": {"cell": {"a": 7.043, "b": 4.054, "c": 7.071, "beta": 109.32}, "sites": [["Na", "1a", 0, 0, 0], ["Na", "1e", 0.5, 0.5, 0], ["Sm", "1f", 0, 0.5, 0.5], ["Bi", "1g", 0.5, 0, 0.5], ["S", "2m", 0.243, 0, 0.7336], ["S", "2n", 0.2521, 0.5, 0.2631]], "relaxed_in": "r²SCAN", "starting_structure": "a calculated one from the Alexandria database"}, "values": {"electron_mass_mₑ": 0.42, "electron_masses_by_direction_mₑ": {"along b": 0.21, "along a": 0.62, "normal to the ab plane": 1.4}, "electron_density_of_states_mass_mₑ": 0.9, "effective_density_of_conduction_states_at_300_K_per_cm3": 2.2e+19, "conduction_bottom_at": "zone-boundary point k = (0, 0, 0.5)", "distance_to_the_next_conduction_band_eV": 0.25, "hole_mass_mₑ": 0.61, "hole_masses_by_direction_mₑ": {"at 8° from a": 0.28, "at 8° from the normal to the ab plane": 1.4, "along b": 1.6}, "hole_density_of_states_mass_mₑ": 0.81, "effective_density_of_valence_states_at_300_K_per_cm3": 1.8e+19, "valence_top_at": "zone-boundary point k = (0, 0.5, 0)", "distance_to_the_next_valence_band_eV": 0.83}, "ground_state": {"method": "r²SCAN", "program": "our DFT code", "energy_above_hull_meV_per_atom": 0, "magnetic_order_without_4f_moments": "none"}, "notes_on_the_results": {"notes": ["The remaining notes are on the crystal's structure and ground state.", "The ground state's band edges weren't searched for again with spin–orbit coupling, so its gap with that may be too wide."]}, "run_times": {"this_property": ["Our DFT code, r²SCAN single point with band energies, 2 runs (8 atoms, 54 k-points): 7 s (bands at 14 k-points) and 11 s (bands at 78 k-points) on 4 vCPUs (Intel Xeon).", "Our DFT code, r²SCAN single point with band energies, 4 runs (8 atoms, 54 k-points): from 6 s (bands at 257 k-points) to 11 s (bands at 320 k-points) on 16 vCPUs (Intel Xeon), summing to 34 s.", "BoltzTraP2, band interpolation and Boltzmann transport (8 atoms, 3 bands, 592 irreducible k-points): 21 s on 4 vCPUs (AMD EPYC).", "Together these used 12 vCPU-minutes."]}}